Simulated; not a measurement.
{"formula": "Fe14O15", "space_group": "P-1", "property": "orbital make-up of the electronic states", "method": {"name": "r²SCAN+U (U = 2.5 eV on Fe), with Löwdin's projections of the states", "program": "our DFT code", "known_error": "In our tests on eleven compounds of Cr to Ni, VASP's U, which acts on other orbitals than our DFT code's, gave the d states 1 to 9 points more of the valence edge, in one made the lowest empty state another band's, and moved the d states' centre up by up to 0.4 eV and the anion's p down by up to 0.6 in the five where those were compared, while another choice of orbitals often changes a share by 10 to 60% of itself."}, "notes": ["Our DFT code projects the states on free atoms' orbitals, made orthogonal by Löwdin's method, and our own script averages over energy, so counts and shares are approximate.", "A shell's centre is the mean energy of the middle 80% of its filled states, over all its element's atoms, and its marks are the means around their 10% and 90% points. Its count includes its share of the bonds, so a formally empty shell has one too.", "What a shell has below the lowest energy that is counted, as in the 2s bands of N, O and F, is left out, so its count can be short.", "Energies are from the valence-band top, and states are counted down to −12 eV. A shell may have gaps between its marks, so its centre is a mean and needn't be a level. Weight in a distant band can pull a mark far out, and the centre too.", "The U lowers the filled states of the shell that it acts on and raises the empty ones, so these figures depend on its size.", "The shares of the highest filled and the lowest empty state are means over any states that are degenerate with them. Those within 0.3 eV can differ, since a flatter band nearby can outweigh that state.", "The rest of the states lies in shells that aren't named, such as most elements' outer s, or in no orbital, as between the atoms. Most metals' empty p shells aren't projected on, so their neighbours' counts and shares take in part of that weight.", "The remaining notes are on the crystal's structure and ground state.", "In our tests on oxides, the gap in r²SCAN with a U missed measured ones by 0.5 eV on average, and was about as often too wide as too narrow.", "r²SCAN+U can choose the wrong magnetic order, or give one to a crystal that really has none.", "With a U, an order of the d orbitals can distort a crystal far more than it really does."], "caution": "The crystal's structure or ground state is in some doubt; see the notes after the results.", "values": {"filled_shells": {"Fe 3d": {"electrons_per_atom": 6.1, "centre_eV": -3.84, "lower_mark_eV": -7.1, "upper_mark_eV": -0.6}, "O 2p": {"electrons_per_atom": 5.2, "centre_eV": -4.2, "lower_mark_eV": -6.7, "upper_mark_eV": -1.5}}, "shares_within_0.3_eV_of_the_valence_band_top_percent": {"Fe 3d": 88, "O 2p": 11, "the rest": 1}, "shares_within_0.3_eV_of_the_conduction_band_bottom_percent": {"Fe 3d": 92, "O 2p": 7, "the rest": 1}, "shares_of_the_highest_filled_state_percent": {"Fe 3d": 87, "O 2p": 12, "the rest": 1}, "shares_of_the_lowest_empty_state_percent": {"Fe 3d": 92, "O 2p": 6, "the rest": 2}}, "structure": {"cell": {"a": 6.807, "b": 6.823, "c": 8.019, "alpha": 114.44, "beta": 114.88, "gamma": 90.29}, "sites": [["Fe", "2i", 0.0416, 0.431, 0.6764], ["Fe", "2i", 0.1194, 0.304, 0.0007], ["Fe", "2i", 0.1605, 0.1682, 0.3208], ["Fe", "2i", 0.2441, 0.0412, 0.6729], ["Fe", "2i", 0.3023, 0.8813, 0.9974], ["Fe", "2i", 0.3706, 0.7602, 0.3264], ["Fe", "2i", 0.4302, 0.6312, 0.6736], ["O", "1a", 0, 0, 0], ["O", "2i", 0.0914, 0.8851, 0.3464], ["O", "2i", 0.112, 0.7311, 0.6503], ["O", "2i", 0.1723, 0.6104, 0.9893], ["O", "2i", 0.263, 0.4572, 0.333], ["O", "2i", 0.3322, 0.3256, 0.6382], ["O", "2i", 0.3756, 0.1692, 0.9831], ["O", "2i", 0.4564, 0.0817, 0.3306]], "relaxed_in": "r²SCAN+U (U = 2.5 eV on Fe)", "starting_structure": "a calculated one from the Materials Project"}, "ground_state": {"method": "r²SCAN+U", "program": "our DFT code", "energy_above_hull_meV_per_atom": 29, "magnetic_order": "antiferromagnetic"}, "notes_on_the_results": {"notes": ["The remaining notes are on the crystal's structure and ground state.", "The crystal's relaxation began in space group I4/m with 29 atoms in the primitive cell, and didn't keep that symmetry.", "The lowest calculated mixture of competing phases rests on the fitted energy of Fe, with which that metal's compounds are usually off by 0.1 eV for each of its atoms, and seldom by over 0.3. Alloys and other metal-rich compounds of Fe are left out in r²SCAN+U, and one of them might lower the mixture.", "The electrons with a U may settle in several states, and this is the lowest that a search found in this cell."]}, "run_times": {"this_property": ["Our DFT code, r²SCAN+U single point with density of states (58 atoms, 48 k-points, 360-point k-mesh for the density of states, spin-polarised): 12 min on 16 vCPUs (AMD EPYC)."]}}